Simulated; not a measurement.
{"formula": "Ti4MnCo", "space_group": "P4/mmm", "property": "magnetic ground state among collinear orders", "method": {"name": "r²SCAN", "program": "dft", "known_error": "On metals of V to Ni other than oxides and halides in our tests, it told rightly whether a magnet has a net moment or is an antiferromagnet in 82 of 96, made strong magnets' net moments 14% too large on average, and gave moments to 13 of 22 that have no magnetic order. Its competing phases and elements may have used any of our builds. Put on one zero, their energies agreed within 0.13 meV per atom in nine of ten, but about one magnetic run in fifty ended in another state."}, "notes": ["The moments are spins alone, and a site's is that within a sphere whose radius is about 0.4 of its atom's shortest bond.", "A label such as Ti1 counts that element's sites, in the structure's order.", "Moments that are too large can reverse the polarisation's sign, as they do in iron.", "r²SCAN puts the magnetic metals Cr, Fe and Co too low in energy beside many of their compounds, so one that has been made can seem unstable, most of all where that element is among its competing phases.", "In our tests r²SCAN made most magnetic metals' net moments too large, a few by over half. A weak moment can be several times too large, and even a large one may not be real."], "caution": "Some of these results are doubtful; see the notes after them.", "structure": {"cell": {"a": 2.952, "c": 10.587}, "sites": [["Ti", "2g", 0, 0, 0.357], ["Ti", "2h", 0.5, 0.5, 0.1744], ["Mn", "1a", 0, 0, 0], ["Co", "1d", 0.5, 0.5, 0.5]], "relaxed_in": "r²SCAN", "starting_structure": "a calculated one from the Alexandria database"}, "values": {"magnetic_order": "ferromagnetic", "kind_of_order_is_decided_in_this_method": false, "net_moment_μB_per_formula_unit": 3.92, "magnetisation_T": 0.49, "site_moments_μB": {"Ti1": 0.11, "Ti2": -0.41, "Mn": 3.56, "Co": 1.21}, "spin_polarisation_at_fermi_level_percent": -15, "list_of_orders": [{"order": "parallel spins", "energy_meV_per_magnetic_atom": 0}, {"order": "spins opposed in none of the Mn–Mn pairs at 2.95 Å and all at 10.59 Å", "energy_meV_per_magnetic_atom": 1.0}, {"order": "parallel spins on Mn with Co opposed", "energy_meV_per_magnetic_atom": 12.4}, {"order": "spins opposed in half of the Mn–Mn pairs at 2.95 Å and none at 10.59 Å", "energy_meV_per_magnetic_atom": 102}, {"order": "spins opposed in all of the Mn–Mn pairs at 2.95 Å and none at 10.59 Å", "energy_meV_per_magnetic_atom": 144}]}, "ground_state": {"method": "r²SCAN", "program": "dft", "energy_above_hull_meV_per_atom": 62}, "notes_on_the_results": {"notes": ["By their coarse meshes of k-points, the list's energies can be several meV off.", "The polarisation is averaged over about 0.1 eV, and is negative since it favours the minority spin.", "The magnetic order is undecided, since the lowest states are too close to rank with confidence. One of them has opposed spins and no net moment, and the values are for another. The opposed moments on Ti are too small to count in the order's name, and over 0.5 μB they would make it ferrimagnetic.", "This is the lowest state found from 25 collinear starts. The list's distances and energies, per Mn or Co atom, are from rougher runs with fewer k-points, on one structure close to the final one. With the two compared states relaxed and with the full k-points, the best other state lies 1.2 meV per Mn or Co atom higher. The list leaves out further states, from +51 up."]}}